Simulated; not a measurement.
{"formula": "BaMnF5", "space_group": "P2_12_12_1", "property": "electronic permittivity and Born charges", "method": {"name": "HSE06 perturbation theory, with the ions held, on the structure from r²SCAN+U (U = 1.7 eV on Mn), in its magnetic order", "program": "dft", "known_error": "In our tests of HSE06 on 15 magnetic insulators, beside four in which it gave no value or didn't finish, the electronic permittivity was typically 6% from the measured one, and no crystal's mean error was much over 10%, except in two compounds of Eu, whose values were 20 and 51% too high."}, "notes": ["The indices and the reflectance, at normal incidence, hold well below the gap and above the vibrations, and the polarisability is by Clausius and Mossotti's relation. A single permittivity is a mean over directions, and the single index and the reflectance follow from the mean electronic permittivity. The principal indices are listed lowest first, and the birefringence is their spread.", "Tensors have x along a and y in the plane of a and b, and a Born tensor is that of the atom at its site's listed position, with a row for each direction of the field. An element's sites are numbered in the structure's order.", "The structure's stability wasn't tested in HSE06.", "The remaining notes are on the crystal's structure and ground state.", "In our tests on five chlorides and bromides, the gap in r²SCAN with a U was up to 1.5 eV too narrow. We have tested no fluoride, whose gap may be several eV too narrow.", "r²SCAN+U can choose the wrong magnetic order, or give one to a crystal that really has none."], "caution": "The crystal's structure or ground state is in some doubt; see the notes after the results.", "structure": {"cell": {"a": 4.836, "b": 5.82, "c": 14.148}, "sites": [["Ba", "4a", 0.2362, 0.1301, 0.1617], ["Mn", "4a", 0.1568, 0.114, 0.4159], ["F", "4a", -0.0012, 0.8857, 0.4874], ["F", "4a", 0.0533, 0.8755, 0.003], ["F", "4a", 0.1463, 0.615, 0.1651], ["F", "4a", 0.1942, 0.1293, 0.8226], ["F", "4a", 0.2047, 0.6465, 0.8416]], "relaxed_in": "r²SCAN+U (U = 1.7 eV on Mn)", "starting_structure": "a measured one from the Crystallography Open Database"}, "values": {"electronic_permittivity": 2.45, "refractive_index": 1.57, "principal_refractive_indices": [1.556, 1.558, 1.586], "birefringence": 0.03, "reflectance_below_the_gap": 0.049, "electronic_polarisability_Å3_per_formula_unit": 7.76, "electronic_permittivity_tensor": [[2.42, 0, 0], [0, 2.43, 0], [0, 0, 2.51]], "born_charges_e": [{"site": "Ba", "mean": 2.7, "tensor": [[2.6, -0.09, 0.02], [-0.05, 2.72, -0.07], [-0.03, 0.03, 2.79]]}, {"site": "Mn", "mean": 3.06, "tensor": [[2.98, -0.02, 0.04], [0.21, 2.96, -0.05], [0.22, -0.17, 3.25]]}, {"site": "F1", "mean": -1.09, "tensor": [[-0.8, -0.28, 0.04], [-0.33, -1.24, 0.27], [0.02, 0.27, -1.22]]}, {"site": "F2", "mean": -1.13, "tensor": [[-1.26, -0.21, 0.59], [-0.28, -0.84, 0.21], [0.55, 0.13, -1.3]]}, {"site": "F3", "mean": -1.11, "tensor": [[-1.2, -0.03, -0.31], [0.01, -1.01, 0.07], [-0.39, 0.05, -1.12]]}, {"site": "F4", "mean": -1.27, "tensor": [[-1.28, 0.28, -0.11], [0.32, -1.3, 0.15], [-0.1, 0.13, -1.25]]}, {"site": "F5", "mean": -1.16, "tensor": [[-1.04, -0.29, -0.23], [-0.3, -1.28, -0.29], [-0.21, -0.34, -1.16]]}]}, "ground_state": {"method": "r²SCAN+U", "program": "dft", "energy_above_hull_meV_per_atom": 0, "magnetic_order": "ferromagnetic", "kind_of_order_is_decided_in_this_method": false}, "notes_on_the_results": {"notes": ["The remaining notes are on the crystal's structure and ground state.", "The magnetic order is undecided, since the lowest states are too close to rank with confidence.", "The gap depends on the order: in r²SCAN+U and on the same k-points, another state, with opposed spins and no net moment, has a gap that is 0.11 eV wider."]}, "run_times": {"this_property": ["HSE06 single point (28 atoms, 12 k-points, spin-polarised): 4.3 min on 16 vCPUs (AMD EPYC).", "HSE06 DFPT permittivity and Born charges with their ground state (28 atoms, 12 k-points, spin-polarised): 18 min on 32 vCPUs (AMD EPYC).", "Together these used 11 vCPU-hours."]}}